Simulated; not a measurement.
{"formula": "P", "space_group": "P-1", "property": "point defect", "of": {"defect": "interstitial P"}, "method": {"name": "r²SCAN+rVV10 supercell at one k-point, searched from several starting structures in PBEsol, corrected for its size, and set against HSE06's band edges", "program": "VASP 6.6.1, with our DFT code for the band edges and the permittivity, and pydefect 0.10.1 for the correction"}, "notes": ["Charges from +3 to −3 were calculated, in a supercell of 84 atoms whose images lie 12.4 Å apart. There, at one mean-value k-point, away from Γ, VASP relaxed 27 defect structures with PBEsol, and then, with r²SCAN+rVV10, the best at each charge that the defect held. A relaxation stops, often at its first step in the second functional, once it is predicted to gain under 4 meV more in the first or 8 meV in the second, and that gain is counted. One that runs out of steps may have up to 50 meV left. The size correction (after Kumagai and Oba) uses a static permittivity of 6.2 to 10.4 by axis.", "The remaining notes are on the crystal's structure and ground state.", "The gap in r²SCAN+rVV10 is typically 20 to 30% too narrow, by our tests."], "caution": "Some of these results are doubtful; see the notes after them.", "structure": {"cell": {"a": 7.134, "b": 11.684, "c": 12.376, "alpha": 105.01, "beta": 107.13, "gamma": 96.34}, "sites": [["P", "2i", 0.0042, 0.4296, 0.3366], ["P", "2i", 0.0362, 0.9495, 0.4209], ["P", "2i", 0.0379, 0.1029, 0.3457], ["P", "2i", 0.0369, 0.4732, 0.7955], ["P", "2i", 0.0467, 0.9887, 0.8463], ["P", "2i", 0.0822, 0.4172, 0.0656], ["P", "2i", 0.1193, 0.8342, 0.9082], ["P", "2i", 0.181, 0.2699, 0.1344], ["P", "2i", 0.2305, 0.6585, 0.3328], ["P", "2i", 0.2344, 0.8273, 0.6478], ["P", "2i", 0.2422, 0.7243, 0.7733], ["P", "2i", 0.2506, 0.1858, 0.6565], ["P", "2i", 0.2574, 0.7756, 0.2233], ["P", "2i", 0.2898, 0.3689, 0.3291], ["P", "2i", 0.2981, 0.2406, 0.8481], ["P", "2i", 0.3635, 0.0808, 0.9054], ["P", "2i", 0.3842, 0.6705, 0.089], ["P", "2i", 0.4038, 0.499, 0.129], ["P", "2i", 0.4627, 0.5449, 0.3249], ["P", "2i", 0.4889, 0.9737, 0.7723], ["P", "2i", 0.489, 0.0825, 0.65]], "relaxed_in": "r²SCAN+rVV10", "starting_structure": "a calculated one from the Materials Project"}, "values": {"host_band_gap_eV": 2.34, "stable_charges": [1, 0, -1], "transition_levels": [{"charges": "+1/0", "above_valence_band_eV": 1.1, "below_conduction_band_eV": 1.24}, {"charges": "0/-1", "above_valence_band_eV": 1.12, "below_conduction_band_eV": 1.22}], "formation_energy_with_fermi_level_at_valence_band_top_eV": {"+2": 0.55, "+1": 0.18, "0": 1.28, "-1": 2.4}, "formation_energy_with_fermi_level_in_mid_gap_eV": 1.23, "growth_for_these_energies": {"favours_the_defect": "most", "chemical_potentials_from_elements_at_0_K_eV": {"P": 0.0}}, "unpaired_electrons": {"+1": 0, "0": 1, "-1": 0}, "capture_of_a_carrier": {"charge_before": 0, "captures": "electron", "zero_phonon_line_eV": 1.22, "relaxation_energy_eV": 0.64, "mean_phonon_energy_meV": null, "huang_rhys_factor": null, "classical_barrier_to_nonradiative_capture_eV": null, "emission_peak_if_radiative_eV": 0.58, "emission_width_at_300_K_eV": 0.44}}, "ground_state": {"method": "r²SCAN+rVV10", "program": "our DFT code", "energy_above_hull_meV_per_atom": 0, "magnetic_order": "none"}, "notes_on_the_results": {"notes": ["Aligned by the mean electrostatic potential, HSE06's valence-band top lies 0.29 eV below r²SCAN+rVV10's, and its conduction-band bottom 0.22 eV above r²SCAN+rVV10's, whose gap is 1.84 eV with the supercell's settings. Unless it is said below, a deep level stays put while those edges move, so its depth changes by that edge's shift.", "At a charge of −1, it has 2 P at 2.14 Å. At a charge of 0, with one unpaired electron and 46% of the atoms' spin on one P, it has 2 P at 2.11 to 2.16 Å. At a charge of +1, it has 2 P at 2.17 Å.", "At a charge of 0 the defect can capture an electron from the conduction-band bottom, which frees 1.22 eV. The atoms then rearrange, by 15.5 amu^½ Å in mass-weighted distance, and give 0.64 eV to phonons, so the emission peaks at 0.58 eV. An atom moves by 1.5 Å or more, so that distance is too long if a like site lies nearer. By the forces that set off that motion, the phonons' mean energy is 19 meV, and so the Huang–Rhys factor is 33. That makes the band 0.26 eV wide at half its height in the cold, and 0.44 eV at 300 K. The two states' parabolas cross 0.13 eV up, which is the classical barrier to capture without light. Any error in HSE06's gap passes into these energies. One pair of parabolas doesn't describe so long a move, so the phonons' energy, the Huang–Rhys factor and the barrier can't be trusted. In our tests in GaN, this method's emission peaks were 0.15 to 0.9 eV too low.", "At a charge of +3 at least one starting structure didn't settle, or rearranged the whole cell, and is left out.", "With the Fermi level at the valence-band top, the formation energy is 1.29 eV at a charge of +3, 6.33 eV at −2 and 8.80 eV at −3. By these runs those charges are never stable, and in a larger cell the defect may not keep them.", "At a charge of +2, where it isn't stable, the last carriers may be the band's own, which only so small a cell holds near the defect. The charge 0 is stable by only 0.01 eV, which is within this method's error, so it may not be stable at all. Each charge's spin was chosen at a k-point that splits degenerate levels, and in PBEsol unless another came close there, so a higher one may be the true one. Only its likeliest places were calculated, so a lower one may have been missed. Only the nearest neighbours are listed, so longer bonds may be left out."], "on_the_method": {"known_error": "This sort of defect wasn't checked systematically, but donors' levels deeper than 0.1 eV were 0.4 eV from measured ones on average, and anion vacancies' 0.6 eV; formation energies were 0.5 eV off for Schottky and Frenkel pairs, nearly all in halides, and a like calculation of neutral oxygen vacancies was 0.8 eV off."}}, "run_times": {"this_property": ["Our DFT code, r²SCAN single point, 2 runs (42 atoms): 10 s (12 k-points) and 19 s (48 k-points) on 16 vCPUs (AMD EPYC).", "Our DFT code, r²SCAN single point with band energies, 4 runs (42 atoms, 12 k-points): from 16 s (bands at 15 k-points) to 51 s (bands at 74 k-points) on 16 vCPUs (AMD EPYC), summing to 2.4 min.", "Our DFT code, HSE06 single point with band energies (42 atoms, 6 k-points, bands at 8 k-points): 7.3 min on 32 vCPUs (AMD EPYC).", "Our DFT code, r²SCAN single point with band energies (42 atoms, 24 k-points, bands at 4 k-points): 14 s on 16 vCPUs (AMD EPYC).", "Our DFT code, r²SCAN DFPT Γ-point phonons, permittivity and Born charges with their ground state (42 atoms, 24 k-points, further k-points of its own for the field's response): 6.0 min on 16 vCPUs (AMD EPYC).", "pydefect, finite-size charge corrections, 33 runs: 2 to 4 s each on 4 vCPUs, summing to 1.7 min.", "Its runs, timed or not, include those on the perfect crystal, and any on an element, but not those behind its hull of competing phases."]}}